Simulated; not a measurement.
{"formula": "MgPt4CuAl2", "space_group": "R-3m", "property": "Bader charges", "method": {"name": "r²SCAN, with Bader's analysis of the density", "program": "our DFT code", "known_error": "In our tests on over 100 crystals, our DFT code's and VASP's mean charges of an element differed by 0.01 e in the median, and by about 0.3 e at most, in perchlorates, where our DFT code's match a calculation with all the electrons."}, "notes": ["Sites are numbered by element in the order of the structure's list, and are given only where an element's atoms differ by 0.05 e or more.", "A Bader charge is not an oxidation state: in a salt it's usually smaller, and in an alloy it also counts how the atoms share the space.", "Our own script averages the atoms' charges, and gives any maximum of the density on a bond between two like atoms of a non-metal or metalloid to those atoms.", "Electrons between the atoms, as in an electride, count as an atom's unless the density has a maximum there.", "The values leave out spin–orbit coupling."], "values": {"mean_charges_e": {"Mg": 1.64, "Pt": -1.57, "Cu": 0.35, "Al": 2.14}, "charges_of_unlike_sites_e": {"Pt1": -1.46, "Pt2": -1.69}, "mean_basin_volumes_Å3": {"Mg": 4.7, "Pt": 22.2, "Cu": 10.2, "Al": 5.1}}, "structure": {"cell": {"a": 4.319, "c": 21.192}, "sites": [["Mg", "3a", 0, 0, 0], ["Pt", "6c", 0, 0, 0.1257], ["Pt", "6c", 0, 0, 0.3763], ["Cu", "3b", 0, 0, 0.5], ["Al", "6c", 0, 0, 0.2485]], "relaxed_in": "r²SCAN", "starting_structure": "a calculated one from the Alexandria database"}, "ground_state": {"method": "r²SCAN", "program": "our DFT code", "energy_above_hull_meV_per_atom": 55, "magnetic_order": "none"}, "run_times": {"this_property": ["Our DFT code, r²SCAN single point with Bader charges (8 atoms, 864 k-points): 25 s on 4 vCPUs (AMD EPYC)."]}}